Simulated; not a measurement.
{"subject": "Diffusion of one Mo adatom on Ag(111)", "series": ["Adatoms on Ag(111), in which the adatom changes", "Mo adatoms on metals' close-packed faces, in which the substrate's metal changes"], "substrate": "The cell has Ag₆₄ and one adatom, in 11.53 × 11.53 Å at 60°, and is 22.6 Å high. It was cut from the fcc crystal (a = 4.077 Å in r²SCAN+rVV10), with close-packed rows along x, and its lowest 32 atoms are held. The clean slab was relaxed in each semilocal method, also from one random shake, which found nothing lower by over 0.02 eV. No other reconstruction was tried, whatever the real face does.", "method": {"r²SCAN+rVV10": "Plane-wave PAW in the DFT code, with a cutoff of 450 eV (the middle of a smooth one), 3 × 3 k-points centred on Γ, Gaussian smearing of 0.15 eV extrapolated to zero, and a dipole correction. Spin is collinear, with a free moment. Each site and saddle is converged to 0.03 eV/Å on DFT's own forces, and each saddle's DFT curvature along its path is negative or nearly zero, unless a doubt says otherwise. Forces had an SCF tolerance of 1e-6 eV an atom, which is looser than the default. Each energy had the default, and the program's search for lower electronic states.", "PBEsol": "Converged in the same way at its own lattice constant (-0.6%), with a cutoff of 420 eV. Its points began at r²SCAN+rVV10's, and it had no search of its own for other sites or paths.", "RPBE": "Converged in the same way at its own lattice constant (+3.3%), with a cutoff of 420 eV. Its points began at r²SCAN+rVV10's, and it had no search of its own for other sites or paths.", "search": "The learned potential PET-MAD-S v1.6.0 and then PET-OMat-S v1.0.0, corrected to this case's 15 r²SCAN+rVV10 points, proposed the structures. From 6 unlike places it found 2 sites and traced 1 path between sites, and 6 exchanges with one surface atom, of which DFT followed the lowest if it came within about 0.6 eV of the hops. Every energy here is DFT's, but which sites a saddle joins, and the stability of each point in other directions, rest on that corrected potential. An exchange that DFT didn't follow can still end far below the adatom's lowest site.", "left_out": "The energies have no zero-point or thermal part, and no spin–orbit coupling. The cell is neutral, and the surface has no defects but those named."}, "known_errors": ["Against 87 measured barriers on flat faces, mostly of metals, r²SCAN+rVV10's median error is 26% (0.08 eV), more often too high than too low, which misses our mark of 20%. Between cases that share an adatom or a substrate and differ by over 0.1 eV, it has the right order in 169 of 186 pairs, with a mean error of 47% of the mean difference. The measurements have errors too, and those of different laboratories sometimes differ severalfold. On the 67 that all three have, the median errors are 25% in r²SCAN+rVV10, 26% in PBEsol and 19% in RPBE.", "Against 26 measured adsorption energies of metal atoms, nearly all on metals, r²SCAN+rVV10's median error is 26% (0.53 eV; always guessing the measured median gives 15%), and it binds too strongly in 21. That misses our mark of 10%.", "A harder search from other starts, begun on another potential, was made for 24 random cases of this sort. It changed none of 31 barriers by over 0.03 eV, and 2 more had a value in only one of the searches. Rearranged structures are only met by chance, and it met one over 0.1 eV below the usual search's lowest in 1 of those cases. In one its lowest site was 1.6 eV (20%) higher.", "In 15 random cases on flat metals, two more layers with a finer k-mesh and more vacuum changed barriers by a mean of 0.01 eV (2% of their mean size) and at most 0.03 eV, and adsorption energies by a mean of 0.04 eV (1% or less of their mean size) and at most 0.14 eV. In 1 case the larger cell gave no barrier. In one more the two cells' lowest sites were unlike structures, 2.8 eV apart.", "In 11 random cases on flat metals, a wider cell changed barriers by a mean of 0.01 eV (3% of their mean size) and at most 0.07 eV, and adsorption energies by a mean of 0.04 eV (1% of their mean size) and at most 0.11 eV. In one more the two cells' lowest sites were unlike structures, 1.1 eV apart."], "meanings": "An adsorption energy is from the clean slab and the free atom, and is negative where the atom binds. A barrier for hopping is the highest saddle on the lowest route that was found from the adatom's lowest site to a copy of it, less that site's energy. A structure counts as rearranged, and not as a site, if an atom of the slab has left its place, or if the adatom lies over 2 Å below where it would touch the slab from above (by covalent radii).", "energies_eV": {"barrier for hopping, in the easiest direction": {"r²SCAN+rVV10": 0.035, "PBEsol": 0.037, "RPBE": 0.027}, "adsorption energy": {"r²SCAN+rVV10": -1.944, "PBEsol": -2.243, "RPBE": -1.437}}, "agreement_between_methods": ["The barrier for hopping spans 0.010 eV among these 3 methods, or 30% of their mean size.", "The adsorption energy spans 0.806 eV among these 3 methods, or 43% of their mean size.", "They agree on the sign of each energy that more than one of them gives."], "rates_per_second": {"about": "At 25, 100, 250 and 400 °C, for crossing one copy of that saddle from the site that its barrier counts from, by transition-state theory with no tunnelling or recrossing. Every method takes r²SCAN+rVV10's prefactors, which treat the adatom alone, on a held slab, as a quantum harmonic oscillator. The prefactors haven't been checked against measurements, and an error of 0.1 eV in a barrier changes a rate 49-fold at 25 °C and 5.6-fold at 400 °C.", "hopping, in the easiest direction": {"prefactor": "1.2e12, 1.2e12, 1.2e12, 1.2e12 (from vibrations of 1.6, 1.6 and 3.6 THz at the site, and 2.1 and 3.6 THz across the saddle)", "note": "The barrier is under 3 kT from 25 °C in r²SCAN+rVV10, PBEsol and RPBE. The motion is then no longer by separate hops, and the rate is only a scale.", "r²SCAN+rVV10": "3.0e11, 3.9e11, 5.3e11, 6.3e11", "PBEsol": "2.7e11, 3.7e11, 5.1e11, 6.1e11", "RPBE": "4.0e11, 5.0e11, 6.3e11, 7.2e11", "fastest_over_slowest": "1.5, 1.4, 1.2, 1.2"}}, "routes_in_r²SCAN+rVV10": {"barrier for hopping, in the easiest direction": "Routes of this height span the whole plane. On the corrected potential one of them has 2 moves, of 1.7 and 1.6 Å, and advances by (1.4, -2.5) Å."}, "sites_and_saddles_in_r²SCAN+rVV10": {"lowest site": {"place": "an fcc hollow (above no atom of the second layer)", "nearest_neighbours_A": "1 Ag at 2.82, 2 Ag at 2.83", "height_over_the_clean_slab's_outermost_atom_A": 2.22, "most_displaced_atom_of_the_slab": "Ag, by 0.06 Å", "adatom's_Bader_charge_e": 0.37, "adatom's_Hirshfeld_moment_muB": 4.67, "cell's_moment_muB": 5.12, "change_in_the_work_function_eV": -0.56, "atoms_around_the_adatom_A": "Mo 0.00 0.00 0.00; Ag -1.46 -0.84 -2.26; Ag 1.49 -0.84 -2.26; Ag 0.01 1.71 -2.25; Ag 0.01 -3.30 -2.20; Ag -2.86 1.67 -2.20; Ag 2.88 1.67 -2.20"}, "saddle of the hop": {"energy_over_the_lowest_site_eV": 0.035, "place": "a bridge", "nearest_neighbours_A": "2 Ag at 2.76, 1 Ag at 3.19, 1 Ag at 3.27", "height_over_the_clean_slab's_outermost_atom_A": 2.21, "most_displaced_atom_of_the_slab": "Ag, by 0.13 Å", "adatom's_Bader_charge_e": 0.37, "adatom's_Hirshfeld_moment_muB": 4.67, "cell's_moment_muB": 5.12, "change_in_the_work_function_eV": -0.56, "adatom's_rough_share_of_the_motion_along_the_path": 0.99, "atoms_around_the_adatom_A": "Mo 0.00 0.00 0.00; Ag -1.52 0.05 -2.30; Ag 1.53 0.05 -2.30; Ag 0.00 -2.38 -2.13; Ag 0.00 2.49 -2.13; Ag -2.89 -2.45 -2.20; Ag 2.90 -2.45 -2.20"}, "other site 1": {"energy_over_the_lowest_site_eV": 0.009, "place": "an hcp hollow (above an atom of the second layer)", "nearest_neighbours_A": "3 Ag at 2.83", "height_over_the_clean_slab's_outermost_atom_A": 2.23, "most_displaced_atom_of_the_slab": "Ag, by 0.05 Å", "adatom's_Bader_charge_e": 0.37, "adatom's_Hirshfeld_moment_muB": 4.68, "cell's_moment_muB": 5.12, "change_in_the_work_function_eV": -0.56, "atoms_around_the_adatom_A": "Mo 0.00 0.00 0.00; Ag 1.47 0.85 -2.26; Ag -1.47 0.85 -2.26; Ag 0.00 -1.70 -2.26; Ag 0.00 3.31 -2.21; Ag -2.87 -1.66 -2.21; Ag 2.87 -1.66 -2.21"}}, "clean_surface": {"work_function_eV": {"r²SCAN+rVV10": 4.53, "PBEsol": 4.61, "RPBE": 4.25}, "top_layer's_d_band_centre_from_the_Fermi_level_eV": {"r²SCAN+rVV10": {"Ag": -4.45}}}, "free_atom": {"moment_muB": {"r²SCAN+rVV10": 6.0, "PBEsol": 6.0, "RPBE": 6.0}}, "run_times": ["r²SCAN+rVV10 relaxation of a bulk metal in the DFT code (1 atoms): 8 s on 8 vCPUs (AMD EPYC).", "r²SCAN+rVV10 relaxation of a clean slab (64 atoms): 305 s on 16 vCPUs (AMD EPYC).", "search for sites and paths on the learned potential PET-MAD-S v1.6.0 (65 atoms): 304 s on 8 vCPUs (AMD EPYC).", "r²SCAN+rVV10 single points that steer the search in the DFT code, 6 runs (65 atoms): 87 to 188 s each on 16 vCPUs (AMD EPYC).", "search for sites and paths on the learned potential PET-OMat-S v1.0.0, corrected to the DFT points so far, 3 runs (65 atoms): 77 to 375 s each on 8 vCPUs (AMD EPYC).", "r²SCAN+rVV10 points that settle a minimum, and its search for lower states, in the DFT code, 2 runs (65 atoms): 316 to 325 s each on 16 vCPUs (AMD EPYC).", "r²SCAN+rVV10 points that settle a saddle, and its search for lower states, in the DFT code (65 atoms): 588 s on 16 vCPUs (AMD EPYC).", "r²SCAN+rVV10 single point of a clean slab, with the search for lower states, in the DFT code (64 atoms): 282 s on 16 vCPUs (AMD EPYC).", "r²SCAN+rVV10 states of a free atom in the DFT code (1 atoms): 25 s on 8 vCPUs (AMD EPYC).", "r²SCAN+rVV10 single points for the adatom's vibrations in the DFT code, 2 runs (65 atoms): 480 to 567 s each on 16 vCPUs (AMD EPYC).", "PBEsol relaxation of a bulk metal in the DFT code (1 atoms): 8 s on 8 vCPUs (AMD EPYC).", "PBEsol relaxation of a clean slab, 2 runs (64 atoms): 17 to 150 s each on 16 vCPUs (AMD EPYC).", "PBEsol single point of a clean slab, with the search for lower states, in the DFT code (64 atoms): 175 s on 16 vCPUs (AMD EPYC).", "PBEsol states of a free atom in the DFT code (1 atoms): 10 s on 8 vCPUs (AMD EPYC).", "PBEsol points that settle a minimum, and its search for lower states, in the DFT code, 2 runs (65 atoms): 261 to 271 s each on 16 vCPUs (AMD EPYC).", "PBEsol points that settle a saddle, and its search for lower states, in the DFT code (65 atoms): 252 s on 16 vCPUs (AMD EPYC).", "RPBE relaxation of a bulk metal in the DFT code (1 atoms): 8 s on 8 vCPUs (AMD EPYC).", "RPBE relaxation of a clean slab, 2 runs (64 atoms): 17 to 169 s each on 16 vCPUs (AMD EPYC).", "RPBE single point of a clean slab, with the search for lower states, in the DFT code (64 atoms): 179 s on 16 vCPUs (AMD EPYC).", "RPBE states of a free atom in the DFT code (1 atoms): 9 s on 8 vCPUs (AMD EPYC).", "RPBE points that settle a minimum, and its search for lower states, in the DFT code, 2 runs (65 atoms): 270 to 279 s each on 16 vCPUs (AMD EPYC).", "RPBE points that settle a saddle, and its search for lower states, in the DFT code (65 atoms): 379 s on 16 vCPUs (AMD EPYC)."]}